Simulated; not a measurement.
{"film": "amorphous InGaZnO₄ of low density (4.75 g/cm³)", "defect": "an oxygen vacancy", "method": "Plane-wave PAW DFT in our DFT code, at the one k-point (¼, ¼, ¼) and at the film's own fixed lattice. r²SCAN found the structures, with the middle of a smooth cutoff at 330 eV in the searches and then at 540 eV. HSE06, DD-PBE0 and HISS are single points at those structures, at 510 eV. DD-PBE0 has 1/ε∞ = 0.337 of exact exchange, by the film's calculated ε∞, and HISS is a double range-separated hybrid. An even number of electrons was relaxed without spin, and then tested for a lower magnetic state in r²SCAN, but in the hybrids only at saddles with a narrow gap. \"HSE06, relaxed\" is no single point, but has each structure converged again in HSE06. At each charge DFT relaxed starting structures about the site, and for a full shell that stayed there a learned potential proposed more. The lowest form at the site was taken, which needn't be the lowest in the cell. Where hops were searched, it then settled, step by step, into any lower minimum that it reaches with its electrons kept, either over less than 0.2 eV or, if that minimum is no hop away, by a way no higher than its lowest hop. Values are for the settled form unless they say otherwise. A vacancy lies at that O site of the perfect film which is left over when all O are matched to those by the least movement, so it can move while trapped electrons stay on some of the same metals. An ionised one often settles at another site, and its main level then includes that move. Annealing, which wasn't done, would let an ionised one find lower sites and the glass close up further about it, and so raise its levels. A formation energy has the Fermi level at the conduction edge, counts O from ½O₂ and H from ½H₂ at rest, and has Kumagai and Oba's correction for a charge's images. A level (q/q′) is the Fermi level at which those charges tie. Levels are counted from the same method's conduction edge in the perfect cell, with its atoms at rest, so a negative one is in the gap and a positive one in the band. A hop moves an O or H by over 1.5 Å to another site, or changes what an H is bonded to. It keeps any trapped electrons at every minimum and saddle on its way, and in r²SCAN has a barrier back of at least 0.15 eV. Its barrier is r²SCAN's highest saddle over the start, with no zero-point energy or correction for images. Where it has several, those within 0.1 eV of that one were tested too, and some lower ones, as where its prefactor is large. Its rate adds the waiting time over any of them that lengthens the wait by a quarter or more in some method. An untested one may still be the slowest. A rate is along that one way, and counts no time in any minimum but the start. A hop's end may fall further. A single hop may be undone, so these aren't the activation energies of diffusion. Rates are from harmonic transition-state theory with quantum modes and no thermal expansion, times Skodje and Truhlar's tunnelling factor for a parabolic barrier. A prefactor is one saddle's rate divided by exp(−barrier/kT), so it includes the zero-point energy, which the barrier leaves out. Every method's rate has r²SCAN's prefactor, in which any other mode within 15 cm⁻¹ of zero counts as 15. A site that has no such form, as one that traps nothing, has no value. A hop is a site's lowest of its sort in r²SCAN, even where the defect would sooner ionise. A site has no value where none of that sort was converged, and may have none where its search suggests a lower one, so those that have one needn't be typical. Nor has it one in a method in which the hop is shallow, with a filled level at its start or a counted saddle over the conduction edge or within 0.3 eV of it. Two sites of a cell that give the same values, as where they lead to one form, count once. Each quantity is over the sites that have it in all the methods shown, and a method that lacks over a fifth of its sites isn't shown. Sites are grouped by the metals about the vacant site, the hydroxyl's O or the hydride, and for a level about the O that was taken out.", "film's_making": "The film is modelled by 8 cubic, periodic and stoichiometric cells of 168 atoms, with no surface and no hydrogen of their own. A learned potential cooled each from a melt, at 10 K/ps from 1,900 to 700 K, in a swollen box that it then released, which left it less dense, with wider voids. r²SCAN relaxed the cells to zero pressure, though a cube keeps a shear stress of about 1 GPa, and aged them: it put a vacancy (neutral, and +2) or a proton at each O, or a hydride beside each metal atom, relaxed, undid that and relaxed again, and kept any form that was over 0.04 eV lower with no O–O or metal–metal bond. A wider search can still find lower ones. A sputtered or ALD film isn't made so, and its structure may differ.", "known_errors": {"levels": "At 34 sites r²SCAN's search was repeated with twice the effort and another seed. Of their 60 forms, 49 kept their energy within 0.05 eV. Seven came out lower, by up to 0.4 eV (about 30% of r²SCAN's gap), and four higher, by up to 0.75. Forms in five compositions were relaxed again in cells eight times as large, in r²SCAN at the lower cutoff and with no new search. Some bare vacancies then gave their electrons to the band, and fell by 0.4 to 1.5 eV (30% of r²SCAN's gap or more), so the small cell can hold forms that a film wouldn't. They were all three neutral ones whose filled level lay within 0.3 eV of the conduction edge, three of 13 from there to 0.7, and seven of nine at +1 within 0.6, but none of 13 deeper forms. With electrons kept at the defect, 39 levels moved by 0.05 eV (root mean square; 4% of that gap), and 81 formation energies by 0.06, but 20 others, in which more than five atoms move over 0.5 Å, by 0.18 (15%). At the same structures, 16 r²SCAN levels differed in VASP by 0.04 eV, and 40 formation energies by 0.07 (root mean squares; 3 and 5% of the gap). From each method's conduction edge, 29 levels lay on average 0.57 eV higher in r²SCAN than in the RPA with G₀W₀'s edge, and 0.40 higher in HSE06 (19 and 14% of G₀W₀'s gap). DD-PBE0's and HISS's differed from the RPA's by 2 and 5% of it (root mean squares), though their gaps are 17% wider. Where the ionised vacancy barely stays at its site, how far it settles depends on the search. ", "hops": "At 34 sites r²SCAN's search was repeated with twice the effort and another seed. Of their 50 lowest barriers, 37 stayed within 0.05 eV. The rest moved by a median of 24%, and three several-fold, mostly as the defect began in another form. At the full cutoff and with opposite finite differences, 12 hops' r²SCAN prefactors moved by 0.08 of a decade (root mean square; 20%), but the harmonic approximation itself wasn't tested. Converged again in cells eight times as large, in r²SCAN at the lower cutoff, 61 barriers moved by 0.10 eV (root mean square; 12% of their mean), and most where the defect rearranges the film widely. Nine more had saddles whose filled level lay over r²SCAN's conduction edge or within 0.3 eV of it, and at least four of those ionised. Even with their electrons kept at the defect, the nine fell by 25% on average (17% in HSE06 at those structures), and two by over 75%. At the same structures, 31 r²SCAN barriers differed in VASP by 0.05 eV (root mean square; 6%). Against the RPA at the same structures, 36 barriers of defects with H were on average 12% lower in r²SCAN, and 7 to 8% in HSE06 and DD-PBE0, while HISS's scattered by 12%. For 24 of bare vacancies, the root mean square difference was 5% in HSE06 and DD-PBE0, 10% in r²SCAN and 14% in HISS. "}, "lab_check": {"levels": "We found no measured thermodynamic level or formation energy of this defect in an amorphous film, so those and their trends with composition are unchecked. In crystalline ZnO, each method makes the vacancy deep, with no stable +1 charge, as is observed. Its filled level's depth there was 32% (1.0 eV) less than its absorption peak's energy in HSE06, which misses our bar of 0.8 eV, and 9 to 11% less in DD-PBE0 and HISS. With no bar set, 53 neutral vacancies' filled levels in amorphous InGaZnO₄ were compared with the mean optical depths of states in two sorts of transistor, which were put down to vacancies only by comparison with DFT. On average HSE06's were 17 and 31% too shallow, DD-PBE0's 36 and 13% too deep, and HISS's within 15%. HSE06's gap of amorphous InGaZnO₄ is 21% under measured ones, and DD-PBE0's and HISS's are 8 to 9% over.", "hops": "We found no measured barrier or rate that is known to be this defect's, so these values are unchecked. Models of films' anneals and transistors' drift that were built on like calculations have missed their tests against measurements."}, "density_g/cm³": 4.75, "sites": "31 in 8 cells, each chosen at random, apart from its cell's others", "of_which_are_in_a_lower_form_of_their_cell,_to_which_the_defect_led,_and_needn't_be_typical": 4, "the level (+2/0) from the conduction edge, in eV": {"sites": 26}, "the level (+2/0) from the conduction edge once each charge has made the most downhill of its lowest few hops, if any, in eV": {"sites": 30}, "the level (+2/0) from the conduction edge with both charges at the chosen site, before any settling elsewhere, in eV": {"sites": 26}, "the trapped electrons' Kohn–Sham level, where it's the highest filled one, at charge 0, from the conduction edge, in eV": {"sites": 25, "note": "It leaves out any site whose level is buried in the valence band in one of these methods, and so may be too shallow."}, "log10 of the rate per second of the lowest hop found at charge +2 (the vacancy moves), at 100 °C": {"sites": 24}, "log10 of the rate per second of the lowest hop found at charge +2 (the vacancy moves), at 250 °C": {"sites": 24}, "log10 of the rate per second of the lowest hop found at charge +2 (the vacancy moves), at 400 °C": {"sites": 24}, "log10 of the rate per second of the lowest hop found at charge 0 (the vacancy moves), at 100 °C": {"sites": 21}, "log10 of the rate per second of the lowest hop found at charge 0 (the vacancy moves), at 250 °C": {"sites": 21}, "log10 of the rate per second of the lowest hop found at charge 0 (the vacancy moves), at 400 °C": {"sites": 21}}